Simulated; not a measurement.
{"subject": "Segregation of As in place of Si to the (011) twin boundary of TiSi2 (C54)", "series": ["Guests in place of Si at the (011) twin boundary of TiSi2 (C54), in which the guest changes", "As in place of Si at the grain boundaries of TiSi2 (C54), in which the boundary changes"], "method": "Plane-wave PAW r²SCAN, at a cutoff of 390 eV, with no spin–orbit coupling, zero-point energy or entropy. The periodic cell has 192 sites and one guest for every 1.13 nm² of the boundary, 11.2 Å from its images. Its size is fixed, and its second boundary, whose atoms are held, is 12.0 Å away. The learned potential PET-MAD proposed forms at the boundary from 20 starts. r²SCAN relaxed 2 of those forms, mostly the likeliest to be lowest. The perfect crystal, in a cell of 96 sites, was searched likewise. Throughout, the perfect crystal included, the guest replaces one Si atom. It may prefer another sort of site, which isn't compared here. A guest beside a vacancy wasn't tried, and a large one may lie lower there. Relaxations ran to 0.015 eV/Å, looser than the program's default, on 4 k-points with a Gaussian smearing of 0.25 eV. Each energy is a single point on 22 k-points, at a smearing of 0.15 eV, with a search for lower electronic states, extrapolated to no smearing. In those the program solves a few k-points and interpolates to the rest, which isn't its default, and the search's trials take a coarser mesh. The other cells' meshes are about as dense. The other methods are such single points on r²SCAN's lowest structures, scaled to their own volume of TiSi2: PBEsol (330 eV, lengths × 0.996) and RPBE (330 eV, lengths × 1.0114). Neighbours are an element's atoms up to 1.25 times as far as its nearest. A segregation energy is a form's energy less that of the guest's lowest form in the perfect crystal, so a negative one means that the boundary binds it. Whether the guest would dissolve or precipitate isn't tested.", "known_errors": "In our tests on 6 cases in conducting compounds, twice the area moved the lowest segregation energy by 0.03 eV on average (3% of the mean size, and at most 0.05 eV), and the change in the work of separation by 0.02 eV on average (2% of the mean size, and at most 0.03 eV). Harder searches on other potentials found a form over 0.05 eV lower, in the bulk or at the boundary, in 1 of 20 random cases, and on the faces in 1 of 20. The wider cells were of NiAl, RuAl and TiN, the searches were in those, ZrN and TaN, and neither had a silicide or an antisite.", "lab_check": "Too few measurements could be compared to pass or fail our segregation energies in conducting compounds. Against the only one, a loosely measured free energy in NiAl, r²SCAN bound the guest too strongly, by 438% of the measured size.", "clean_boundary": {"method": "r²SCAN", "crystal": "C54", "disorientation_deg": 88.03, "energy_J_m2": 0.273, "excess_volume_A": 0.12, "work_of_separation_J_m2": 3.71, "roomiest_hole_radius_A": 2.19, "roomiest_hole_radius_in_the_bulk_A": 1.74, "repeat_in_coincidence_cells": 1, "found_by": "A search of 1,394 trials on interatomic potentials, ranked by the learned PET-MAD, varied the grains' slide, the boundary's number of atoms and its repeat, at the crystal's composition. r²SCAN relaxed the lowest candidates, and this is the lowest of those that ended soundly, or the simplest that ties with it."}, "in_the_perfect_crystal": [{"form": "in place of Si", "r²SCAN": {"site_without_the_guest": {"neighbours": "5 Si at a mean 2.66 Å and 5 Ti at a mean 2.67 Å", "Voronoi_volume_A3": 13.9}, "guest_to_neighbours_A": {"Ti": [2.54, 2.54, 2.72, 2.72, 2.78], "Si": [2.6, 2.6, 2.72, 2.88, 2.88, 3.21, 3.21, 3.22, 3.22]}, "guest_Voronoi_volume_A3": 14.4, "largest_move_of_the_host_A": 0.09, "guest_Bader_charge_e": -0.95}}], "at_the_boundary": [{"form": "in place of Si, 2.0 Å from the plane", "such_places_per_nm2": 14.13, "r²SCAN": {"site_without_the_guest": {"neighbours": "5 Si at a mean 2.63 Å and 5 Ti at a mean 2.69 Å", "Voronoi_volume_A3": 14.1}, "guest_to_neighbours_A": {"Ti": [2.55, 2.57, 2.74, 2.74, 2.76], "Si": [2.56, 2.7, 2.79, 2.8, 2.82]}, "guest_Voronoi_volume_A3": 14.9, "largest_move_of_the_host_A": 0.15, "guest_Bader_charge_e": -0.98, "segregation_energy_eV": -0.01}}, {"form": "in place of Si, 1.1 Å from the plane", "such_places_per_nm2": 14.13, "r²SCAN": {"site_without_the_guest": {"neighbours": "4 Si at a mean 2.55 Å and 5 Ti at a mean 2.67 Å", "Voronoi_volume_A3": 14.1}, "guest_to_neighbours_A": {"Si": [2.34, 2.56, 2.81, 2.84], "Ti": [2.5, 2.59, 2.71, 2.73, 2.81]}, "guest_Voronoi_volume_A3": 14.8, "largest_move_of_the_host_A": 0.12, "guest_Bader_charge_e": -1.17, "segregation_energy_eV": 0.18}}], "lowest_form": {"segregation_energy_eV": {"r²SCAN": -0.01, "PBEsol": -0.01, "RPBE": -0.02}, "agreement": "In r²SCAN, PBEsol and RPBE the value is within 0.05 eV of zero."}, "cohesion": {"method": "The cell is parted at the weakest cut that was found for the clean boundary (others may be as weak) by 13 Å of vacuum, with a dipole correction, and relaxed. The change in the work of separation is the guest's energy on the faces less that in its lowest form at the boundary (Rice and Wang's measure), so a positive one strengthens it and a negative one embrittles it. This is ideal brittle parting, with no plasticity, and it matters only as far as the guest gathers there. r²SCAN relaxed 3 of the potential's forms on the faces.", "lab_check": "Too few measurements could be compared to pass or fail our changes to cohesion in conducting compounds. r²SCAN had the right sign for 0 of 2 guests that mechanical tests find to strengthen NiAl's boundaries, or for 2 of 2 with the guest left where the cut finds it. No other compound was checked.", "with_the_guest_in_its_lowest_form_on_or_just_under_either_face": {"form": "in place of Si, 0.3 Å beneath the outermost plane of a face that ends in Si", "r²SCAN": {"site_without_the_guest": {"neighbours": "2 Si at a mean 2.35 Å and 3 Ti at a mean 2.85 Å"}, "guest_off_that_site_A": 1.22, "guest_to_neighbours_A": {"Si": [2.52, 2.54], "Ti": [2.63, 2.67, 2.68]}, "largest_move_of_the_host_A": 1.0, "guest_Bader_charge_e": -0.9, "change_in_work_function_eV": 0.08, "segregation_energy_eV": -1.05}, "change_in_work_of_separation_eV_per_guest": {"r²SCAN": -1.04, "PBEsol": -1.15, "RPBE": -1.06}, "at_this_coverage": {"r²SCAN": {"J_m2": -0.15, "percent_of_the_clean_work": -4.0}}, "agreement": "The methods agree on the sign. In r²SCAN, PBEsol and RPBE it lowers the work of separation of the boundary. They span 0.11 eV, or 10% of the largest."}, "with_the_guest_left_where_that_cut_finds_it": {"form": "in place of Si, in the outermost plane of a face that ends in Si", "r²SCAN": {"site_without_the_guest": {"neighbours": "2 Si at a mean 2.35 Å and 3 Ti at a mean 2.85 Å"}, "guest_to_neighbours_A": {"Si": [2.41, 2.44], "Ti": [2.66, 2.68]}, "largest_move_of_the_host_A": 0.06, "guest_Bader_charge_e": -0.88, "change_in_work_function_eV": -0.07, "segregation_energy_eV": -0.82}, "change_in_work_of_separation_eV_per_guest": {"r²SCAN": -0.81, "PBEsol": -0.75, "RPBE": -0.82}, "at_this_coverage": {"r²SCAN": {"J_m2": -0.11, "percent_of_the_clean_work": -3.1}}, "agreement": "The methods agree on the sign. In r²SCAN, PBEsol and RPBE it lowers the work of this parting, which isn't the easiest. They span 0.07 eV, or 9% of the largest."}}, "structure": {"about": "The lowest form at the boundary, relaxed in r²SCAN, in Å, from the guest outwards. The boundary is normal to z.", "cell": [[9.558, 5.923, 0.0], [-9.558, 5.923, 0.0], [0.0, 0.0, 23.911]], "atoms": "As 0.00 0.00 0.00; Ti -1.27 -1.03 1.96; Si 1.26 -2.07 0.82; Ti 1.14 2.05 -1.06; Si -1.27 1.17 -2.08; Ti 2.36 -0.89 -1.06; Ti 0.00 1.93 1.95; Ti -2.39 -0.88 -1.07; Si -0.04 -1.87 -2.07; Si 2.47 1.04 0.81; Si -2.49 1.02 0.83; Si -1.23 -2.96 -0.05; Si -1.25 2.99 -0.04; Si 1.16 0.11 -3.09; Si 1.14 -1.97 3.12; Si -0.03 0.03 3.96; Si 2.37 0.99 3.11; Si -2.41 0.99 3.12; Ti 3.52 -1.04 1.96; Ti 1.15 -3.87 -1.08; Si 1.15 3.94 0.80; Si -3.62 -1.96 0.80; Si 3.56 1.13 -2.03; Ti -1.22 -0.80 -4.02; Ti -3.63 2.07 -1.09; Ti 0.00 -4.00 1.96; Si -0.04 4.09 -2.02; Ti -0.03 2.16 -4.03; Si 3.57 -2.94 -0.06; Si 3.57 3.02 -0.05; Si -3.63 0.11 -3.07; Si 4.77 0.02 -0.04; Si -4.81 0.03 -0.05; Si 2.37 -2.85 -3.08; Si -2.42 -2.84 -3.08; Si 2.36 3.08 -3.06; Si -2.43 3.10 -3.08; Si -1.24 -2.93 3.95; Si -1.23 2.99 3.95; Si 1.15 3.95 3.11; Si -3.63 -1.97 3.11; Si -1.22 -4.79 -2.03; Si 1.16 -1.72 -4.98; Ti -1.27 4.89 1.96; Ti 3.56 -0.80 -4.03; Si 4.74 -1.82 -2.03; Ti 1.15 2.07 4.98; Ti -4.78 1.93 1.96; Ti -0.03 -3.77 -4.03; Ti 4.79 1.94 1.95; Si -4.81 -1.83 -2.03; Ti 2.37 -0.89 4.98; Ti -2.41 -0.89 4.98; Si 2.37 1.24 -4.98; Si -2.42 1.24 -4.98; Si -0.03 -5.90 -0.04; Si -0.04 0.23 -6.02; Si 3.54 -2.93 3.96; Si 3.54 2.99 3.95; Si -1.22 1.13 5.94; Si 4.75 0.03 3.95; Si -0.04 -1.83 5.94; Si -4.81 0.03 3.95; Si 5.94 -1.97 0.81; Ti 5.93 2.07 -1.08; Si -3.62 -1.72 -4.98; Ti 1.15 -3.86 4.99; Si -6.00 1.13 -2.03; Ti -6.05 -1.03 1.96; Ti -3.63 2.07 4.99; Ti 4.75 2.16 -4.02; Si 1.16 4.20 -4.98; Ti -1.22 5.12 -4.03; Ti -4.81 2.16 -4.03; Si 5.94 0.12 -3.08; Si -1.22 -2.73 -6.03; Si -1.22 3.19 -6.02; Si 5.93 -1.97 3.11; Si 3.56 1.13 5.94; Si 1.16 0.12 6.98; Si -0.03 -5.90 3.95; Si -0.04 4.10 5.94; Si 7.15 0.99 0.80; Ti -6.00 -0.80 -4.02; Ti 7.15 -0.90 -1.08; Si -7.19 0.99 0.80; Ti -7.19 -0.89 -1.07; Ti 2.37 -0.70 -6.98; Ti -2.41 -0.70 -6.98; Ti 1.15 2.26 -6.97; Si 3.56 -2.74 -6.03; Si 4.74 0.23 -6.02; Si 3.56 3.19 -6.03; Si -4.82 0.23 -6.02; Si -1.22 -4.79 5.94; Si 4.74 -1.83 5.94; Si 7.15 0.99 3.11; Si -4.82 -1.83 5.94; Si -3.62 0.12 6.98; Si 2.36 -2.84 6.98; Si -7.19 0.99 3.11; Si -2.42 -2.84 6.98; Si 5.93 -1.72 -4.99; Ti 1.15 -3.67 -6.98; Si 2.36 3.08 6.98; Si -2.42 3.08 6.98; Ti 5.93 2.07 4.98; Ti -1.23 -0.80 7.93; Si -0.02 -1.63 -8.01; Ti -3.63 2.26 -6.98; Si -1.23 1.33 -8.01; Ti -0.03 2.16 7.93; Si -0.04 -5.70 -6.03; Si -6.00 1.13 5.94; Ti -3.63 -3.67 -6.98; Ti 3.55 -0.80 7.94; Ti 7.15 -0.89 4.98; Ti -0.03 -3.76 7.93; Ti -7.19 -0.89 4.98; Si 7.14 1.24 -4.98; Si -7.19 1.24 -4.98; Si 3.55 1.33 -8.01; Si 1.15 0.37 -8.85; Si -8.40 0.11 -3.07; Si -0.02 4.29 -8.01; Si 1.16 -1.72 8.89; Si 5.94 0.12 6.98; Si 2.36 1.24 8.89; Si -2.42 1.24 8.89; Si -1.23 -4.59 -8.01; Si 4.76 -1.63 -8.01; Si -4.80 -1.63 -8.01; Ti 4.75 2.16 7.93; Si 2.37 -2.59 -8.85; Ti -1.23 5.12 7.94; Ti -4.81 2.17 7.93; Si -2.41 -2.59 -8.85; Si -3.63 0.37 -8.85; Si -3.62 -1.72 8.89; Si 2.37 3.33 -8.85; Si -2.41 3.33 -8.85; Si 1.16 4.20 8.89; Si -0.04 0.23 9.93; Ti -6.00 -0.80 7.93; Ti 7.15 -0.70 -6.98; Ti -7.18 -0.70 -6.98; Ti -1.26 -0.57 -10.00; Si -6.01 1.33 -8.01; Ti 0.01 2.39 -10.00; Si -1.22 -2.73 9.93; Si -1.22 3.19 9.93; Ti 0.01 -3.53 -10.00; Ti 3.51 -0.57 -10.00; Si 5.93 0.37 -8.85; Si 5.94 -1.72 8.89; Si 3.56 -2.73 9.93; Si -8.40 0.12 6.98; Si 4.74 0.23 9.93; Si 3.56 3.19 9.93; Si -4.82 0.23 9.93; Ti 2.37 -0.70 10.88; Ti -2.41 -0.70 10.88; Ti 1.15 2.26 10.88; Si 1.15 0.37 -11.16; Ti -4.77 2.40 -10.00; Ti 4.79 2.39 -10.00; Si -0.04 -5.69 9.93; Si 7.14 1.24 8.89; Si -7.20 1.24 8.89; Ti 1.15 -3.67 10.88; Ti -3.63 2.26 10.88; Si 2.37 -2.59 -11.16; Ti -6.04 -0.57 -10.00; Si -2.41 -2.59 -11.16; Si -3.63 0.37 -11.16; Si 2.37 3.33 -11.16; Si -2.41 3.33 -11.16; Si -0.02 -1.63 11.92; Ti -3.63 -3.67 10.88; Si -1.23 1.33 11.92; Si -8.41 0.37 -8.85; Si 3.55 1.33 11.92; Si 5.93 0.37 -11.16; Si -0.02 4.29 11.92; Si -1.23 -4.59 11.92; Si 4.76 -1.63 11.92; Si -4.80 -1.63 11.92; Ti 8.29 -0.57 -10.00; Ti 7.15 -0.70 10.88; Ti -7.19 -0.70 10.88; Si -6.01 1.33 11.92; Si -8.41 0.37 -11.16"}, "run_times": ["relaxations with the learned potential PET-MAD, which propose the guest's sites, 3 runs (96 to 192 atoms): 41 to 316 s each on 16 vCPUs (AMD EPYC).", "r²SCAN relaxation, 11 runs (96 to 192 atoms): 55 to 1,267 s each on 8 vCPUs (AMD EPYC, Intel Xeon).", "r²SCAN single point, with a search for lower electronic states, in the DFT code, 2 runs (96 atoms): 269 to 425 s each on 8 vCPUs (AMD EPYC).", "PBEsol stresses of the perfect crystal, for its lattice, in the DFT code (6 atoms): 76 s on 16 vCPUs (AMD EPYC).", "PBEsol single point, with a search for lower electronic states, in the DFT code, 2 runs (96 atoms): 134 to 212 s each on 8 vCPUs (AMD EPYC).", "RPBE stresses of the perfect crystal, for its lattice, in the DFT code (6 atoms): 59 s on 16 vCPUs (AMD EPYC).", "RPBE single point, with a search for lower electronic states, in the DFT code, 2 runs (96 atoms): 117 to 183 s each on 8 vCPUs (AMD EPYC).", "r²SCAN single point, with a search for lower electronic states, in the DFT code, 3 runs (192 atoms): 32 to 50 s each on one H200.", "r²SCAN single point, with a search for lower electronic states, in the DFT code, 2 runs (192 atoms): 529 to 1,069 s each on 16 vCPUs (AMD EPYC, Intel Xeon).", "PBEsol single point, with a search for lower electronic states, in the DFT code, 2 runs (192 atoms): 445 to 503 s each on 16 vCPUs (AMD EPYC).", "RPBE single point, with a search for lower electronic states, in the DFT code, 2 runs (192 atoms): 627 to 634 s each on 16 vCPUs (AMD EPYC, Intel Xeon).", "r²SCAN single point, with a search for lower electronic states, in the DFT code (192 atoms): 50 s on one H100.", "PBEsol single point, with a search for lower electronic states, in the DFT code, 3 runs (192 atoms): 23 to 25 s each on one H200.", "RPBE single point, with a search for lower electronic states, in the DFT code, 3 runs (192 atoms): 23 to 24 s each on one H200."]}